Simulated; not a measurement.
{"formula": "Li8Nb2O9", "space_group": "P-1", "property": "band gap under pressure", "method": {"name": "r²SCAN, from cells of slightly less and more volume with the shape and atoms relaxed, at 0 K", "program": "dft", "known_error": "In our tests of r²SCAN on nine mostly stiff crystals without moments, the gap's dE/d ln V was on average 1.0 eV from the measured one and its dE/dP 7 meV per GPa, though a soft crystal's error per GPa can be many times that."}, "notes": ["The remaining notes are on the crystal's structure and ground state.", "In a wide-gap oxide of Ti, V, Nb, Ta, Mo or W, the gap in r²SCAN is typically 0 to 15% below the measured edge of absorption, by our tests."], "structure": {"cell": {"a": 5.845, "b": 8.763, "c": 15.144, "alpha": 87.15, "beta": 79.16, "gamma": 70.65}, "sites": [["Li", "2i", 0.0216, 0.1257, 0.0429], ["Li", "2i", 0.0672, 0.6216, 0.462], ["Li", "2i", 0.0913, 0.8776, 0.7368], ["Li", "2i", 0.0957, 0.4083, 0.1429], ["Li", "2i", 0.1705, 0.6239, 0.2383], ["Li", "2i", 0.1751, 0.8702, 0.5372], ["Li", "2i", 0.2056, 0.3732, 0.9605], ["Li", "2i", 0.2445, 0.909, 0.3459], ["Li", "2i", 0.2856, 0.6274, 0.0498], ["Li", "2i", 0.2897, 0.3758, 0.7625], ["Li", "2i", 0.3297, 0.1289, 0.4456], ["Li", "2i", 0.3684, 0.8394, 0.1599], ["Li", "2i", 0.416, 0.3789, 0.5235], ["Li", "2i", 0.4395, 0.8771, 0.9781], ["Li", "2i", 0.4496, 0.1246, 0.261], ["Li", "2i", 0.4741, 0.6589, 0.6483], ["Nb", "2i", 0.0065, 0.3735, 0.3498], ["Nb", "2i", 0.1413, 0.1245, 0.8565], ["Nb", "2i", 0.2426, 0.1274, 0.6385], ["Nb", "2i", 0.3924, 0.6237, 0.8553], ["O", "2i", 0.0229, 0.3555, 0.8567], ["O", "2i", 0.0367, 0.1369, 0.5546], ["O", "2i", 0.0422, 0.8739, 0.2523], ["O", "2i", 0.1005, 0.6342, 0.9404], ["O", "2i", 0.1034, 0.3764, 0.6574], ["O", "2i", 0.1302, 0.1431, 0.3436], ["O", "2i", 0.1462, 0.8877, 0.0629], ["O", "2i", 0.193, 0.6235, 0.7494], ["O", "2i", 0.2053, 0.3842, 0.4365], ["O", "2i", 0.2638, 0.8731, 0.8429], ["O", "2i", 0.2775, 0.6142, 0.5593], ["O", "2i", 0.3094, 0.3725, 0.2471], ["O", "2i", 0.3401, 0.113, 0.9437], ["O", "2i", 0.359, 0.8961, 0.643], ["O", "2i", 0.4217, 0.364, 0.0563], ["O", "2i", 0.4238, 0.1251, 0.7506], ["O", "2i", 0.4747, 0.8575, 0.441], ["O", "2i", 0.4882, 0.6059, 0.1558]], "relaxed_in": "r²SCAN", "starting_structure": "a calculated one from the Materials Project"}, "values": {"gap_slope_with_pressure_meV_per_GPa": 14.9, "gap_slope_with_log_volume_eV": -1.57, "least_direct_gap_slope_with_log_volume_eV": -1.75, "hydrostatic_bulk_modulus_GPa": 106}, "ground_state": {"method": "r²SCAN", "program": "dft", "energy_above_hull_meV_per_atom": 0, "band_gap_eV": 3.88, "magnetic_order": "none"}, "notes_on_the_results": {"notes": ["With 2% less and more volume (steps of 0.02 in ln V), and the shape and atoms relaxed, the pressure changes by +2.21 and −2.02 GPa, which is a bulk modulus of 106 GPa. Each 1% of volume changes a by 0.36%, b by 0.29% and c by 0.35%, and the angles too.", "The r²SCAN gap changes by +32 meV when squeezed and by −31 meV when stretched, so dE/d ln V is −1.57 eV and dE/dP is 14.9 meV per GPa.", "The least direct gap changes by +35 meV when squeezed and by −35 meV when stretched, so its dE/d ln V is −1.75 eV and its dE/dP is 16.5 meV per GPa."]}, "run_times": {"this_property": ["r²SCAN relaxation in a fixed cell, 9 runs (76 atoms, 72 k-points): from 72 s (3 steps) to 2.5 min (7 steps) on 16 vCPUs (AMD EPYC), summing to 18 min.", "r²SCAN single point with band energies, 3 runs (76 atoms, 16 k-points, bands at 47 k-points): 35 to 36 s each on 16 vCPUs (AMD EPYC), summing to 1.8 min.", "Together these used 5.2 vCPU-hours."]}}